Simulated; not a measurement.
{"formula": "C16H16Cl4N2O6U", "space_group": "P-1", "property": "electric field gradients and quadrupole couplings", "method": {"name": "r²SCAN+rVV10", "program": "dft", "known_error": "In our tests on 74 crystals, 83 quadrupole couplings of various elements lay typically 10% from the measured ones, and within 25% four times in five, though small ones can be far off."}, "notes": ["The gradients are for atoms at rest. Vzz is the tensor's principal value of largest size. A coupling is the size of eQVzz/h, for the isotope's tabulated quadrupole moment Q (Stone, IAEA, INDC(NDS)-0833, 2021). A site's number counts its element's sites in the structure's order. The gradients are calculated with harder PAW data than usual, which can change the gradients at elements other than U by about a tenth.", "Spin–orbit coupling is left out, which can move the gradients at and beside U. In our tests it moved some heavy elements' by next to nothing, and Bi's in Bi₂Se₃ by over half.", "Our tests had no ²H, and no ¹⁴N in a molecule. Where water or a CH₃, NH₃ or NH₄ group turns, a measured coupling is an average, and can be far smaller.", "The remaining notes are on the crystal's structure and ground state.", "In a crystal of molecules, the gap in r²SCAN+rVV10 was typically 35 to 45% narrower than by G₀W₀ in our tests.", "With spin–orbit coupling a gap in r²SCAN+rVV10 is usually too narrow, so it needn't be nearer the real one than the gap without."], "caution": "Some of these results are doubtful; see the notes after them.", "values": {"sites": {"N": {"Vzz_1e21_V_per_m2": 1.61, "asymmetry": 0.57, "isotope": "14N", "quadrupole_coupling_size_MHz": 0.797, "highest_NQR_line_MHz": 0.711}, "H1": {"Vzz_1e21_V_per_m2": 2.11, "asymmetry": 0.2, "isotope": "2H", "quadrupole_coupling_size_MHz": 0.146, "highest_NQR_line_MHz": 0.117}, "H2": {"Vzz_1e21_V_per_m2": 2.7, "asymmetry": 0.06, "isotope": "2H", "quadrupole_coupling_size_MHz": 0.186, "highest_NQR_line_MHz": 0.143}, "H3": {"Vzz_1e21_V_per_m2": 2.61, "asymmetry": 0.07, "isotope": "2H", "quadrupole_coupling_size_MHz": 0.18, "highest_NQR_line_MHz": 0.139}, "H4": {"Vzz_1e21_V_per_m2": 2.69, "asymmetry": 0.07, "isotope": "2H", "quadrupole_coupling_size_MHz": 0.186, "highest_NQR_line_MHz": 0.143}, "H5": {"Vzz_1e21_V_per_m2": 2.9, "asymmetry": 0.12, "isotope": "2H", "quadrupole_coupling_size_MHz": 0.201, "highest_NQR_line_MHz": 0.156}, "H6": {"Vzz_1e21_V_per_m2": 2.64, "asymmetry": 0.07, "isotope": "2H", "quadrupole_coupling_size_MHz": 0.182, "highest_NQR_line_MHz": 0.14}, "H7": {"Vzz_1e21_V_per_m2": 2.63, "asymmetry": 0.07, "isotope": "2H", "quadrupole_coupling_size_MHz": 0.182, "highest_NQR_line_MHz": 0.139}, "H8": {"Vzz_1e21_V_per_m2": 2.65, "asymmetry": 0.08, "isotope": "2H", "quadrupole_coupling_size_MHz": 0.183, "highest_NQR_line_MHz": 0.141}, "U": {"Vzz_1e21_V_per_m2": 75.0, "asymmetry": 0.2, "Vzz_axis": "towards a neighbouring O"}, "C1": {"Vzz_1e21_V_per_m2": 4.46, "asymmetry": 0.66}, "C2": {"Vzz_1e21_V_per_m2": 4.17, "asymmetry": 0.45}, "C3": {"Vzz_1e21_V_per_m2": 3.8, "asymmetry": 0.52}, "C4": {"Vzz_1e21_V_per_m2": -4.11, "asymmetry": 0.89}, "C5": {"Vzz_1e21_V_per_m2": 3.81, "asymmetry": 0.13}, "C6": {"Vzz_1e21_V_per_m2": 4.6, "asymmetry": 0.13}, "C7": {"Vzz_1e21_V_per_m2": 3.78, "asymmetry": 0.19}, "C8": {"Vzz_1e21_V_per_m2": -4.11, "asymmetry": 0.96}, "O1": {"Vzz_1e21_V_per_m2": 12.5, "asymmetry": 0.18, "isotope": "17O", "quadrupole_coupling_size_MHz": 7.72, "highest_NQR_line_MHz": 2.3}, "O2": {"Vzz_1e21_V_per_m2": 0.191, "asymmetry": 0.46, "isotope": "17O", "quadrupole_coupling_size_MHz": 0.118, "highest_NQR_line_MHz": 0.034}, "O3": {"Vzz_1e21_V_per_m2": -13.0, "asymmetry": 0.33, "isotope": "17O", "quadrupole_coupling_size_MHz": 8.07, "highest_NQR_line_MHz": 2.37}, "Cl1": {"Vzz_1e21_V_per_m2": -5.27, "asymmetry": 0.66, "isotope": "35Cl", "quadrupole_coupling_size_MHz": 10.4, "highest_NQR_line_MHz": 5.57}, "Cl2": {"Vzz_1e21_V_per_m2": -5.9, "asymmetry": 0.54, "isotope": "35Cl", "quadrupole_coupling_size_MHz": 11.6, "highest_NQR_line_MHz": 6.1}}}, "structure": {"cell": {"a": 7.877, "b": 8.317, "c": 9.25, "alpha": 67.62, "beta": 71.18, "gamma": 77.89}, "sites": [["N", "2i", 0.3811, 0.7844, 0.34], ["H", "2i", 0.0731, 0.5462, 0.8694], ["H", "2i", 0.1265, 0.3777, 0.4285], ["H", "2i", 0.1785, 0.8556, 0.5187], ["H", "2i", 0.1972, 0.3825, 0.6625], ["H", "2i", 0.2981, 0.8279, 0.2643], ["H", "2i", 0.3735, 0.767, 0.7074], ["H", "2i", 0.4106, 0.2854, 0.8362], ["H", "2i", 0.4534, 0.3963, 0.1318], ["U", "1a", 0, 0, 0], ["C", "2i", 0.1789, 0.4415, 0.1125], ["C", "2i", 0.268, 0.3679, 0.3636], ["C", "2i", 0.3142, 0.3992, 0.2033], ["C", "2i", 0.3168, 0.8004, 0.4879], ["C", "2i", 0.3346, 0.3333, 0.6165], ["C", "2i", 0.3947, 0.3186, 0.4616], ["C", "2i", 0.4265, 0.7497, 0.5901], ["C", "2i", 0.4492, 0.28, 0.7147], ["O", "2i", 0.0129, 0.4175, 0.2016], ["O", "2i", 0.0607, 0.2118, 0.9516], ["O", "2i", 0.224, 0.4936, 0.9626], ["Cl", "2i", 0.0226, 0.0651, 0.6883], ["Cl", "2i", 0.3463, 0.8727, 0.9688]], "relaxed_in": "r²SCAN+rVV10", "starting_structure": "a measured one from the Crystallography Open Database"}, "ground_state": {"method": "r²SCAN+rVV10", "program": "dft", "energy_above_hull_meV_per_atom": 194, "magnetic_order": "none"}, "notes_on_the_results": {"notes": ["Where the asymmetry is near 1, Vzz's sign and axis say little.", "The remaining notes are on the crystal's structure and ground state.", "Its volume ends 7% smaller than in the measured structure from which it began. The calculation leaves out thermal and zero-point expansion."]}, "run_times": {"this_property": ["r²SCAN+rVV10 single point with electric field gradients (45 atoms, 96 k-points, 800 eV cutoff): 2.0 min on 16 vCPUs (Intel Xeon)."]}}